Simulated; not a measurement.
{"film": "amorphous Ga–Zn oxide (Ga:Zn = 5:1)", "defect": "one added O", "series": "Added O atoms in amorphous Ga–Zn oxide (Ga:Zn = 5:1), from site to site", "method": "Plane-wave PAW DFT in our DFT code, at the one k-point (¼, ¼, ¼) and at the film's own fixed lattice. r²SCAN found the structures, with the middle of a smooth cutoff at 330 eV in the searches and then at 540 eV. HSE06, DD-PBE0 and HISS are single points at those structures, at 510 eV. DD-PBE0 has 1/ε∞ = 0.309 of exact exchange, by the film's calculated ε∞, and HISS is a double range-separated hybrid. An even number of electrons was relaxed without spin, and then tested for a lower magnetic state in r²SCAN, but in the hybrids only at a peroxide's saddles with a narrow gap. \"HSE06, relaxed\" is no single point, but has each structure converged again in HSE06. At each charge DFT relaxed starting structures about the site. Where a first round of those gave a form of the wanted sort, with an even number of electrons, a learned potential proposed more. The lowest form of that sort was taken, which needn't be the lowest in the cell. Where hops were searched, it then settled, step by step, into any lower minimum that it reaches with its charge kept, either over less than 0.2 eV or, if that minimum is no hop away, by a way no higher than its lowest hop. The film wasn't annealed about it. At −2 the added O is an oxide ion like the rest, and is taken to be the one that is left over when all O are matched to the perfect film's sites by the least movement. At 0 two O are bonded, as a peroxide. The first starts lay within about 3.5 Å of the chosen O, and were followed wherever they relaxed to. The charge −1, which has one hole within 4.2 Å of the added O, was searched from their forms. A single hole counts as trapped if two atoms have at least 0.45 of its spin in r²SCAN, by Hirshfeld's moments. r²SCAN tends to spread a hole, and to distort the film too little about it. It may find none where a hybrid would, and the hybrids' single points may bind one too weakly. That, or a missed form, would make the correlation energy U too low. So a hole was also relaxed in HSE06 directly, with the metals pushed back from one O near the defect, and the spin set there. It began from r²SCAN's lowest minimum, or from the form with no hole, and r²SCAN's starts may include its result. In \"HSE06, relaxed\", levels and comparisons between sites take the lower of the two forms, unless that hole went over 4.2 Å away. Where it's over 0.1 eV the lower, those comparisons leave out the other methods' values that involve this charge, as a film's means always do. They leave out those values in every method where HSE06's hole didn't stay at the defect, and r²SCAN's lies over 0.2 eV above one that spread or went elsewhere. A formation energy has the Fermi level at the same method's conduction edge, counts O from ½O₂ at rest, and has Kumagai and Oba's correction for a charge's images. A level (q/q′) is the Fermi level at which those charges' lowest forms tie. Unless they say otherwise, levels are counted from the same method's conduction edge in the perfect cell, with its atoms at rest, so a positive one is in the band. The valence edge is that cell's highest filled level, and a level under it means that the holes would rather be in the band. Two charges' forms may lie at different places, and what is calculated from both then includes the energy of that move. The edges are from a 2×2×2 mesh through Γ. Electrons that spread over more than a quarter of the atoms are the band's, and give no value. Atoms' charges and spins, lengths and harmonic wavenumbers are r²SCAN's, the last with all but the defect's own atoms held. A free energy adds the ideal gases, those atoms' modes and an O₂'s spin states, less the chosen O's three modes for each O of the film that those atoms include or replace, and no other change in the film's vibrations or edges. To see whether the glass itself had relaxed, each of r²SCAN's forms was undone and relaxed, which can miss a gain. A form one hop away wasn't, and may include one. It's the end of a hop that was recorded, and others may end lower. In, Ga and Zn count as bonded to O, F or N within 2.65, 2.35 and 2.5 Å, and to Cl within 0.35 more. Two anions are bonded within 2.1 Å, or 2.3 with Cl. A metal's count of O leaves out an added O₂. Its bond to O is broken or made if it passes that length by 0.15 Å on both sides. Coordinates are in Å from the middle of the defect's anions, or from the O that has most of a lone hole, as are a form's distances to the chosen site and to other forms. The film's change leaves out any atom that is added or taken out, with its bonds.", "film's_making": "The film is modelled by 8 cubic, periodic and stoichiometric cells of 174 atoms, with no surface and no hydrogen of their own. A learned potential cooled each from a melt, at 10 K/ps from 1,900 to 700 K, at no pressure. r²SCAN relaxed the cells to zero pressure, though a cube keeps a shear stress of about 1 GPa, and aged them: it put a vacancy (neutral, and +2) or a proton at each O, or a hydride beside each metal atom, relaxed, undid that and relaxed again, and kept any form that was over 0.04 eV lower with no O–O or metal–metal bond. A wider search can still find lower ones. A sputtered or ALD film isn't made so, and its structure may differ.", "known_errors": "At 30 sites of ten such defects in three compositions, r²SCAN's search was repeated with up to twice the starts and other random shakes. Of their 55 forms, 51 kept their energy within 0.05 eV. The other four differed by 0.3 to 0.5 eV (20 to 35% of r²SCAN's mean gap), two each way, so a search can miss a lower form. In cells four times as large, relaxed again in r²SCAN at the lower cutoff and with no new search, 55 formation energies moved by 0.13 eV, and 39 levels by 0.12 (root mean squares; both about 9% of that gap). Those of charged added O, of two holes and of two trapped electrons moved by up to 0.5. At the same structures, 16 r²SCAN levels differed in VASP by 0.04 eV, and 47 formation energies by 0.08 (root mean squares; 3 and 6% of that gap). From each method's conduction edge, 27 two-electron levels of added O, and of N, F or Cl in an O's place, lay on average 0.60 eV higher in r²SCAN than in the RPA with G₀W₀'s edge, and 0.42 higher in HSE06 (20 and 14% of G₀W₀'s gap). DD-PBE0's and HISS's differed from the RPA's by 2 and 4% of it (root mean squares).", "lab_check": "No energy or level of this defect in an amorphous film was compared with a measurement, so those and their trends with composition are unchecked. We found no sound measured energy of a peroxide of In, Ga or Zn. In crystals, the enthalpies of making Li₂O₂, SrO₂ and BaO₂ from their metals' oxides and O₂ were compared with measured ones, at 298 K and with r²SCAN's harmonic modes. HSE06's were too high by 0.29 eV for each added O (a root mean square; 49% of their size), which misses our bar of 0.2 eV, DD-PBE0's by 49%, HISS's by 41% and r²SCAN's by 27%. HSE06's changes between metals were off by 17% of the measured changes, within our bar of 50%. HSE06's gap of amorphous InGaZnO₄ is 21% under measured ones, and DD-PBE0's and HISS's are 8 to 9% over.", "cell": {"atoms": "Ga60 Zn12 O102", "side_Å": 12.8, "film's_density_g/cm³": 5.2}, "site": "cell 8, site 132, an O that was chosen at random, apart from its cell's others", "cell's_gap_eV": {"r²SCAN": 2.38, "HSE06": 3.63, "DD-PBE0": 4.95, "HISS": 4.63, "HSE06, relaxed": 3.66}, "calculated_static_permittivity_in_the_correction": 11.0, "charges": [{"charge": "0", "starting_structures": "42", "it_is": "a peroxide ion", "bonds": ["O–O at 1.469 Å"], "its_anions": [{"atom": "O", "its_metals_(and_how_many_O_each_has)": "Ga at 1.90 Å (5 O), Ga at 2.23 Å (5 O), Zn at 2.36 Å (5 O)", "Bader_charge_e": -0.72}, {"atom": "O", "its_metals_(and_how_many_O_each_has)": "Ga at 1.96 Å (5 O), Ga at 2.08 Å (6 O)", "Bader_charge_e": -0.69}], "from_the_chosen_site_Å": 2.83, "film's_change": {"furthest_move": "O by 0.88 Å", "move_over_0.5_Å": "1 O", "bonds_broken": "2 Ga–O"}, "atoms_within_3.5_Å_xyz": "O 0.32 0.03 0.66; O -0.32 -0.03 -0.66; Ga -0.44 -1.57 1.38; Ga -0.05 -1.76 -1.53; Ga 0.79 1.33 -1.79; Ga 2.42 -0.70 0.52; O 2.45 0.67 -0.83; Zn 1.46 2.06 1.02; O 1.42 -2.10 1.28; O -0.87 -2.72 -0.09; O 0.53 2.76 -0.61; O -2.29 -0.90 1.49; O 1.09 -0.42 -2.78; O -0.82 1.19 -2.83; O 2.63 0.47 1.89; O -2.64 1.91 0.39; Ga -3.28 0.22 0.42; O 0.04 2.42 2.38; O 1.67 -2.57 -1.56", "its_own_atoms'_wavenumbers_cm⁻¹": [924, 548, 452, 370, 297, 257], "highest_filled_Kohn–Sham_level,_where_it's_over_the_valence_edge_and_lies_at_the_defect,_from_the_conduction_edge_eV": {"HSE06, relaxed": -3.48}, "formation_energy_eV": {"r²SCAN": 1.08, "HSE06": 1.24, "DD-PBE0": 1.22, "HISS": 1.14, "HSE06, relaxed": 1.23}, "to_add_for_a_free_energy_eV": {"against": "0.2 bar of O₂"}}, {"charge": "−1", "starting_structures": "17", "its_anions": [{"atom": "O", "its_metals_(and_how_many_O_each_has)": "Ga at 1.86 Å (5 O), Ga at 1.89 Å (5 O), Zn at 1.93 Å (4 O)", "Bader_charge_e": -1.29}], "atoms_with_at_least_0.1_of_the_hole's_spin": [{"atom": "O", "its_metals_(and_how_many_O_each_has)": "Ga at 1.98 Å (5 O), Ga at 2.00 Å (5 O), Ga at 2.28 Å (5 O)", "Bader_charge_e": -0.89, "spin": 0.69, "is_the_defect's_own_atom": false}, {"atom": "O", "its_metals_(and_how_many_O_each_has)": "Ga at 1.88 Å (5 O), Ga at 1.91 Å (6 O), Ga at 1.95 Å (5 O)", "Bader_charge_e": -1.26, "spin": 0.14, "from_the_first_Å": 2.4, "is_the_defect's_own_atom": false}], "from_the_chosen_site_Å": 5.4, "film's_change": {"furthest_move": "O by 1.19 Å", "move_over_0.5_Å": "6 O, 3 Ga and 1 Zn", "bonds_broken": "3 Ga–O and 2 Zn–O", "bonds_made": "2 Ga–O"}, "atoms_within_3.5_Å_xyz": "O 0.00 0.00 0.00; Ga 0.54 1.56 0.85; Ga -1.34 0.66 -1.16; Zn 1.02 -1.61 -0.34; O -1.22 -1.12 -2.01; O -1.37 2.23 0.04; O -0.09 1.35 2.59; O 1.40 -1.28 -2.33; O 1.02 2.90 -0.40; O 2.82 -1.24 0.42; O 2.49 1.68 1.15; O -3.21 0.66 -0.75; O -1.19 1.37 -2.84; O -1.56 -1.44 2.73; Ga -1.59 0.39 3.07", "formation_energy_eV": {"r²SCAN": -0.37, "HSE06": -0.16, "DD-PBE0": -0.69, "HISS": -0.52, "HSE06, relaxed": -0.2}, "of_which_the_images'_correction_in_r²SCAN_eV": 0.15, "the_hole_as_it_relaxed_in_HSE06_directly,_with_that_method's_lengths_and_spins": {"its_anions": [{"atom": "O", "its_metals_(and_how_many_O_each_has)": "Zn at 2.11 Å (5 O), Ga at 2.12 Å (5 O), Ga at 2.16 Å (6 O)", "spin": 0.78}], "atoms_with_at_least_0.1_of_the_hole's_spin": [{"atom": "O", "its_metals_(and_how_many_O_each_has)": "Zn at 2.11 Å (5 O), Ga at 2.12 Å (5 O), Ga at 2.16 Å (6 O)", "spin": 0.78, "is_the_defect's_own_atom": true}, {"atom": "O", "its_metals_(and_how_many_O_each_has)": "Ga at 1.83 Å (4 O), Ga at 1.90 Å (5 O), Zn at 1.98 Å (4 O)", "spin": 0.11, "from_the_first_Å": 2.41, "is_the_defect's_own_atom": false}], "from_the_chosen_site_Å": 2.3, "from_the_other_charges'_forms_Å": {"0": 2.3, "−2": 6.6}, "film's_change": {"furthest_move": "O by 0.63 Å", "move_over_0.5_Å": "1 O"}, "formation_energy_eV": {"HSE06, relaxed": -0.24}}}, {"charge": "−2", "starting_structures": "48", "it_is": "an oxide ion", "its_anions": [{"atom": "O", "its_metals_(and_how_many_O_each_has)": "Ga at 1.83 Å (5 O), Ga at 1.88 Å (5 O), Zn at 1.93 Å (4 O)", "Bader_charge_e": -1.31}], "from_the_chosen_site_Å": 5.36, "film's_change": {"furthest_move": "O by 1.15 Å", "move_over_0.5_Å": "6 O and 4 Ga", "bonds_broken": "3 Ga–O and 1 Zn–O", "bonds_made": "4 Ga–O"}, "atoms_within_3.5_Å_xyz": "O 0.00 0.00 0.00; Ga 0.46 1.58 0.81; Ga -1.33 0.47 -1.23; Zn 0.88 -1.65 -0.49; O -1.40 2.19 -0.02; O -1.10 -1.26 -2.02; O -0.17 1.33 2.56; O 2.72 -1.28 0.37; O 0.97 2.92 -0.43; O 1.47 -1.37 -2.40; O 2.42 1.67 1.11; O -3.23 0.61 -0.81; O -1.24 1.33 -2.86; Ga -1.66 0.35 3.01; O -1.65 -1.47 2.67", "its_own_atoms'_wavenumbers_cm⁻¹": [697, 564, 235], "highest_filled_Kohn–Sham_level,_where_it's_over_the_valence_edge_and_lies_at_the_defect,_from_the_conduction_edge_eV": {"HSE06": -3.03, "DD-PBE0": -4.33, "HISS": -4.01, "HSE06, relaxed": -3.06}, "formation_energy_eV": {"r²SCAN": -2.23, "HSE06": -2.43, "DD-PBE0": -3.51, "HISS": -3.25, "HSE06, relaxed": -2.48}, "of_which_the_images'_correction_in_r²SCAN_eV": 0.54, "to_add_for_a_free_energy_eV": {"against": "0.2 bar of O₂"}}], "between_the_charges'_forms_in_r²SCAN_Å": {"0 and −1": 4.9, "0 and −2": 4.8, "−1 and −2": 0.1}, "levels_from_the_conduction_edge_eV": {"(0/−2)": {"r²SCAN": -1.66, "HSE06": -1.84, "DD-PBE0": -2.36, "HISS": -2.19, "HSE06, relaxed": -1.85}, "(0/−1)": {"r²SCAN": -1.45, "HSE06": -1.4, "DD-PBE0": -1.91, "HISS": -1.66, "HSE06, relaxed": -1.47}, "(−1/−2)": {"r²SCAN": -1.87, "HSE06": -2.28, "DD-PBE0": -2.82, "HISS": -2.73, "HSE06, relaxed": -2.24}}, "those_levels_over_the_valence_edge_eV": {"(0/−2)": {"r²SCAN": 0.73, "HSE06": 1.79, "DD-PBE0": 2.59, "HISS": 2.44, "HSE06, relaxed": 1.81}, "(0/−1)": {"r²SCAN": 0.94, "HSE06": 2.23, "DD-PBE0": 3.04, "HISS": 2.97, "HSE06, relaxed": 2.19}, "(−1/−2)": {"r²SCAN": 0.52, "HSE06": 1.35, "DD-PBE0": 2.13, "HISS": 1.91, "HSE06, relaxed": 1.42}}, "correlation_energy_U,_the_second_electron's_level_less_the_first's_eV": {"r²SCAN": -0.42, "HSE06": -0.87, "DD-PBE0": -0.91, "HISS": -1.07, "HSE06, relaxed": -0.77}, "stablest_of_these_charges_at_the_conduction_edge,_before_any_hop": {"r²SCAN": "−2", "HSE06": "−2", "DD-PBE0": "−2", "HISS": "−2", "HSE06, relaxed": "−2"}, "those_methods_agree_on_it": true, "notes": ["At charge −2, this is the form into which it settled while its hops were searched, 0.14 eV under the first search's lowest in r²SCAN.", "At charge −1, the film doesn't go back once the defect is undone, but in r²SCAN stays 0.12 eV over where it began.", "At charge −2, the film doesn't go back once the defect is undone, but in r²SCAN stays 0.12 eV over where it began."], "note_on_the_runs": "A run of rough relaxations has up to four, with the time of all and the steps of the longest.", "run_times": ["rough r²SCAN relaxations of a search, in our DFT code, 51 runs (174 to 175 atoms): 65 to 1,723 s each on 4 vCPUs (AMD EPYC, AMD EPYC 9755, Intel Xeon).", "relaxations with a learned potential, and not DFT, 2 runs (175 atoms): 8 to 10 s each on one shared H100.", "r²SCAN relaxation and single point, in our DFT code, 8 runs (174 to 175 atoms): 141 to 530 s each on 8 vCPUs (AMD EPYC, AMD EPYC 9755, Intel Xeon).", "single points in HSE06, DD-PBE0, HISS, with the search for lower states, in our DFT code, 6 runs (174 to 175 atoms): 38 to 114 s each on one H100.", "HSE06 relaxation and single point, in our DFT code, 8 runs (174 to 175 atoms): 21 to 55 s each on one H100.", "r²SCAN force constants by finite differences, in our DFT code, 4 runs (174 to 175 atoms): 343 to 1,278 s each on 8 vCPUs (AMD EPYC 9755, Intel Xeon).", "the molecule O₂ in each method, in our DFT code (2 atoms): 44 s on one H200.", "single points in r²SCAN, HSE06, DD-PBE0, HISS, with the search for lower states, in our DFT code (174 atoms): 127 s on one H100.", "single points in HSE06, with the search for lower states, in our DFT code (174 atoms): 49 s on one H100."]}